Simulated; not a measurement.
{"formula": "CuAg2Zn6", "space_group": "Cmmm", "property": "orbital make-up of the electronic states", "method": {"name": "r²SCAN, with Löwdin's projections of the states", "program": "our DFT code", "known_error": "In our tests on 61 crystals, our DFT code and VASP agreed within 0.05 eV on a centre and 1 point on a share nine times in ten, but another choice of orbitals often changes a share by 10 to 60% of itself, and typically moves a centre by 0.1 eV, or by 0.3 for an early metal's d and 0.7 for a metal's p."}, "notes": ["Our DFT code projects the states on free atoms' orbitals, made orthogonal by Löwdin's method, and our own script averages over energy, so counts and shares are approximate.", "A shell's centre is the mean energy of the middle 80% of its filled states, over all its element's atoms, and its marks are the means around their 10% and 90% points. Its count includes its share of the bonds, so a formally empty shell has one too.", "In our tests against measurement (in arXiv:1505.05245 and arXiv:2007.11150), r²SCAN put the d states of Zn and Cd 1.6 to 3.2 eV too high.", "Energies are from the Fermi level, and states are counted down to −12 eV, or −17 for Zn 3d. A shell may have gaps between its marks, so its centre is a mean and needn't be a level. Weight in a distant band can pull a mark far out, and the centre too.", "Densities of states are of both spins, and are converged to about 5%, except beside narrow peaks and in dips. Those at the Fermi level are averaged over about 0.1 eV, so beside a steep edge they take in its tail."], "caution": "Some of these results are doubtful; see the notes after them.", "structure": {"cell": {"a": 7.253, "b": 13.105, "c": 2.836}, "sites": [["Cu", "2a", 0, 0, 0], ["Ag", "4j", 0, 0.3175, 0.5], ["Zn", "4h", 0.3081, 0, 0.5], ["Zn", "8p", 0.1789, 0.1593, 0]], "relaxed_in": "r²SCAN", "starting_structure": "a calculated one from the Alexandria database"}, "values": {"filled_shells": {"Cu 3d": {"electrons_per_atom": 9.8, "centre_eV": -3.25, "lower_mark_eV": -4.2, "upper_mark_eV": -2.5}, "Ag 4d": {"electrons_per_atom": 9.9, "centre_eV": -5.36, "lower_mark_eV": -6.8, "upper_mark_eV": -4.3}, "Zn 3d": {"electrons_per_atom": 10.0, "centre_eV": -7.72, "lower_mark_eV": -8.3, "upper_mark_eV": -7.1}}, "states_at_the_fermi_level_per_eV_per_atom": 0.25, "mean_states_per_eV_per_atom_in_ranges_from_the_fermi_level": {"−1.5 to 0 eV": 0.3, "−0.3 to 0 eV": 0.26, "0 to 0.3 eV": 0.26, "0 to 1.5 eV": 0.23}, "shares_at_the_fermi_level_percent": {"Ag 4d": 4, "Cu 3d": 2, "Zn 3d": 1, "the rest": 93}, "states_at_the_fermi_level_per_eV_per_atom_of_its_element": {"Cu 3d": 0.056, "Ag 4d": 0.041, "Zn 3d": 0.005}}, "ground_state": {"method": "r²SCAN", "program": "our DFT code", "energy_above_hull_meV_per_atom": 76, "magnetic_order": "none"}, "notes_on_the_results": {"notes": ["Within 1.5 eV of the Fermi level the density of states, per eV and atom and averaged over about 0.1 eV, is highest (0.37) at −1.30 eV. Within 1.5 eV of the Fermi level it is lowest (0.19) at +1.10 eV.", "The rest of the states lies in shells that aren't named, such as most elements' outer s, or in no orbital, as between the atoms. At the Fermi level it is so large that the named shells are a poor description. Most metals' empty p shells aren't projected on, so their neighbours' counts and shares take in part of that weight.", "The remaining notes are on the crystal's structure and ground state.", "The crystal's relaxation began in space group C2/m with 9 atoms in the primitive cell, and ended within 0.03 Å of the higher symmetry of space group Cmmm."]}, "run_times": {"this_property": ["Our DFT code, r²SCAN single point with density of states (9 atoms, 432 k-points, 2,783-point k-mesh for the density of states): 61 s on 16 vCPUs (Intel Xeon)."]}}